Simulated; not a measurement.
{"formula": "FePaSi2O8", "space_group": "I-4m2", "property": "refractive index and optical absorption", "method": {"name": "r²SCAN+U by independent particles, moved to HSE06's gap, without excitons, local fields, phonons or spin–orbit coupling", "program": "dft", "known_error": "We have no test on magnets, and in our tests on 54 other crystals with direct gaps over 1.2 eV, it missed the refractive index measured below the gap by 3% on average."}, "notes": ["In a magnet one shift for all transitions is crude, and those within an ion's own shell, which colour many such crystals, are missing. If p, d or f levels of Pa form a band edge, spin–orbit coupling mixes them, which can brighten a weak or forbidden transition, though not one that parity forbids. r²SCAN+U misplaces the f levels of Pa, so the transitions from or to them are unreliable.", "Spin–orbit coupling, which is left out, narrows the band gap by an estimated 0.05 eV, and may move the onsets by as much.", "The onsets share the error of HSE06's gap. In our tests on 44 magnetic insulators of 3d metals, HSE06 missed the measured gap, mostly an edge of absorption, by 0.7 eV on average, and was usually too wide.", "The remaining notes are on the crystal's structure and ground state.", "Few compounds of Pa have been made, so a missing competing phase is likelier than usual.", "In our tests on oxides, the gap in r²SCAN with a U missed measured ones by 0.5 eV on average, and was about as often too wide as too narrow.", "r²SCAN+U can choose the wrong magnetic order, or give one to a crystal that really has none."], "caution": "Some of these results are doubtful; see the notes after them.", "values": {"refractive_index_at_long_wavelengths": 2.02, "electronic_permittivity": 4.07, "refractive_index_at_589_nm": 2.09, "refractive_index_at_589_nm_by_polarisation": {"across c": 2.07, "along c": 2.12}, "birefringence_at_long_wavelengths": 0.044, "birefringence_at_589_nm": 0.048, "abbe_number": 18, "onset_of_direct_absorption_at_1_per_μm_eV": 3.47, "onset_above_band_gap_eV": 0.1, "onset_of_direct_absorption_at_10_per_μm_eV": 3.7, "direct_absorption_at_589_nm_per_μm": 0, "efficiency_of_an_ideal_solar_cell_0.5_μm_thick_by_direct_absorption_percent": 1.4}, "structure": {"cell": {"a": 6.664, "c": 6.132}, "sites": [["Fe", "2a", 0, 0, 0], ["Pa", "2c", 0, 0.5, 0.25], ["Si", "2b", 0, 0, 0.5], ["Si", "2d", 0, 0.5, 0.75], ["O", "8i", 0.181, 0, 0.6754], ["O", "8i", 0.3108, 0, 0.0784]], "relaxed_in": "r²SCAN+U (U = 2.5 eV on Fe)", "starting_structure": "a calculated one from the Alexandria database"}, "ground_state": {"method": "r²SCAN+U", "program": "dft", "energy_above_hull_meV_per_atom": 110, "magnetic_order": "antiferromagnetic"}, "notes_on_the_results": {"notes": ["Every transition is moved up by 1.11 eV, which makes the least direct gap 3.44 eV, as in HSE06. The band gap in HSE06 is 3.37 eV, and without phonons nothing is absorbed between the two.", "The transition across r²SCAN+U's least direct gap is forbidden or nearly so: its Kane energy 2|p|²/m is under 0.01 eV. The first transition at that point whose mean Kane energy is 1 eV or more lies 2.47 eV higher.", "The polarisations' onsets lie close together: their spread, from where one reaches 1 per μm to where all do, is 0.02 eV.", "Up to 10 eV, the mean ε₂, smoothed by 0.1 eV, has peaks of 3.3 at 5.2 eV and 3.9 at 6.0 eV.", "The order of its spins splits polarisations that the given structure makes alike, so the spread of the onsets is unsure, and the birefringence may owe something to that order."]}, "run_times": {"this_property": ["HSE06 single point with band energies (24 atoms, 32 k-points, bands at 2 k-points, spin-polarised): 4.9 min on 16 vCPUs (Intel Xeon).", "r²SCAN+U single point with independent-particle optics, 2 runs (24 atoms, 128 k-points, spin-polarised): 93 s (1 k-point for the optics, 67 empty bands) and 26 min (98 empty bands, k·p interpolation between the k-points) on 16 vCPUs (Intel Xeon).", "Together these used 8.6 vCPU-hours."]}}